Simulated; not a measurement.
{"formula": "La2Au3Sb", "space_group": "Fmmm", "property": "plasma frequency and Fermi velocity", "method": {"name": "r²SCAN", "program": "The DFT code and BoltzTraP2 26.3.1", "known_error": "In our tests on 28 metals, its plasma frequencies missed the measured ones by 13% in the median and were mostly too high, most of all in the magnets Fe and FeSn, at 1.7 and 2.6 times the measured."}, "notes": ["BoltzTraP2 interpolated the bands from 320 irreducible k-points. The sums over the Fermi surface are at 300 K, without spin–orbit coupling. The plasma frequency is Drude's, unscreened. All electrons are taken to have one mean free path λ, which isn't calculated. Correlations that make electrons heavier are left out."], "caution": "The crystal's structure or ground state is in some doubt; see the notes after the results.", "structure": {"cell": {"a": 7.707, "b": 9.605, "c": 16.47}, "sites": [["La", "8f", 0.25, 0.25, 0.25], ["La", "8g", 0.2345, 0, 0], ["Au", "8i", 0, 0, 0.1657], ["Au", "16m", 0, 0.2489, 0.0832], ["Sb", "8i", 0, 0, 0.3351]], "relaxed_in": "r²SCAN", "starting_structure": "a calculated one from the Alexandria database"}, "values": {"plasma_frequency_eV": 2.44, "rms_fermi_velocity_1e5_m_per_s": 4.02, "resistivity_times_mean_free_path_1e-16_ohm_m2": 37.0, "lowest_plasma_frequency_eV": 2.4, "highest_plasma_frequency_eV": 2.46, "resistivity_times_mean_free_path_along_best_axis_1e-16_ohm_m2": 33.6, "resistivity_times_mean_free_path_along_worst_axis_1e-16_ohm_m2": 39.5}, "ground_state": {"method": "r²SCAN", "program": "dft", "energy_above_hull_meV_per_atom": 36, "magnetic_order": "none"}, "notes_on_the_results": {"notes": ["The plasma frequency is 2.46 eV along c, 2.45 along b and 2.40 along a, with a root mean square of 2.44. On their own k-mesh, these sums have 0.36 states per eV and atom at the Fermi level.", "The resistivity times λ is 33.6 × 10⁻¹⁶ Ω m² along a, 38.6 along c and 39.5 along b, with a harmonic mean of 37.0.", "The remaining notes are on the crystal's structure and ground state.", "Learned potentials relaxed some other structures of this formula and put them higher, and DFT didn't calculate them, so one may still be lower."]}, "run_times": {"this_property": ["r²SCAN single point with band energies, 5 runs (12 atoms, 189 k-points): from 14 s (bands at 54 k-points) to 52 s (bands at 320 k-points) on 16 vCPUs (AMD EPYC), summing to 3.0 min.", "BoltzTraP2, band interpolation and Boltzmann transport, 3 runs (12 atoms, 6 bands): from 3 s (54 irreducible k-points) to 4 s (320 irreducible k-points) on 4 vCPUs (AMD EPYC), summing to 10 s.", "Together these used 49 vCPU-minutes."]}}